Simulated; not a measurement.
{"formula": "NiTeSe2", "space_group": "P2_1", "property": "spin–orbit splittings at the band edges", "method": {"name": "r²SCAN with spin–orbit coupling", "program": "dft", "known_error": "In our tests on 11 semiconductors with no atom heavier than tellurium, r²SCAN's split-off energies were typically 5% under the measured ones (in Carrier and Wei, arXiv:cond-mat/0403409), while its gaps are usually too narrow, and its spin splittings have had only one test against measurement (Sakano et al., arXiv:1205.3005)."}, "notes": ["The bands, and so the gap, were made self-consistent with spin–orbit coupling, with no atom moved.", "Coordinates of k are in the reciprocal axes of the conventional cell.", "The remaining notes are on the crystal's structure and ground state.", "Without spin–orbit coupling, a narrow gap in r²SCAN+rVV10 of a compound of Sb, Te, Hg or Tl can be too wide as well as too narrow."], "caution": "Some of these results are doubtful; see the notes after them.", "structure": {"cell": {"a": 4.519, "b": 6.06, "c": 7.27, "beta": 110.92}, "sites": [["Ni", "2a", 0.0899, 0, 0.3342], ["Te", "2a", 0.2104, 0.6532, 0.2095], ["Se", "2a", 0.135, 0.3494, 0.4635], ["Se", "2a", 0.3059, 0.1011, 0.097]], "relaxed_in": "r²SCAN+rVV10", "starting_structure": "a calculated one from the Alexandria database"}, "values": {"r²SCAN_gap_without_the_coupling_eV": 0.48, "r²SCAN_gap_with_the_coupling_eV": 0.44, "valence_top_at": "near k = (0.06, 0, 0.39)", "conduction_bottom_at": "near k = (0.23, 0.42, −0.17)", "valence_spin_splitting_meV": 21, "valence_spin_splitting_coefficient_α_eV_Å": 0.16, "conduction_spin_splitting_meV": 45}, "ground_state": {"method": "r²SCAN+rVV10", "program": "dft", "energy_above_hull_meV_per_atom": 113, "magnetic_order": "none"}, "notes_on_the_results": {"notes": ["r²SCAN's gap with the coupling, 0.44 eV, is well under HSE06's with spin–orbit coupling, 1.27, which can make the spin splittings many times too large.", "Without the coupling, neither edge is a threefold level that lies clear of the other bands, so no split-off energy is given.", "Spins at the valence edge: the band's two branches lie 21 meV apart. The edge lies 0.106 Å⁻¹ from the zone-boundary point k = (0, 0, 0.5), where time reversal makes them meet, and 6.6 meV higher than the band there. Near that point they part by 2αk, with a linear coefficient α of 0.16 eV Å roughly along [1 0 0] and next to nothing across it. The spins keep mostly to one axis, along [0 0 1]. Their component along it makes up 100% of their squared length, with each direction of k weighted by its splitting squared. Rashba's pattern makes up 44% of the spins' squared length, with the same weights.", "Spins at the conduction edge: the band's two branches lie 45 meV apart. The edge is a valley away from the k-points at which time reversal makes them meet, so it has no linear coefficient."]}, "run_times": {"this_property": ["r²SCAN single point, 2 runs (8 atoms): 11 s (60 k-points) and 25 s (192 k-points) on 4 vCPUs (AMD EPYC).", "r²SCAN single point with band energies (8 atoms, 144 k-points, bands at 177 k-points): 16 s on 16 vCPUs (AMD EPYC).", "r²SCAN single point with band energies, 2 runs (8 atoms, 144 k-points): 24 s (bands at 39 k-points) and 35 s (bands at 67 k-points) on 4 vCPUs (AMD EPYC).", "r²SCAN+SOC single point with band energies (8 atoms, 72 k-points, with a search for the band edges over many further k-points): 37 s on 16 vCPUs (AMD EPYC).", "Together these used 20 vCPU-minutes."]}}